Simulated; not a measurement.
{"formula": "CoMnS4", "space_group": "P2_1/c", "property": "relaxed structure and formation energy", "method": {"name": "r²SCAN", "program": "dft", "known_error": "On magnetic metals in our tests, it missed measured formation enthalpies by 0.08 eV per atom and volumes by 2% on average. Its competing phases and elements may have used any of our builds. Put on one zero, their energies agreed within 0.13 meV per atom in nine of ten, but about one magnetic run in fifty ended in another state."}, "notes": ["A learned potential took the relaxation's first steps, and DFT finished it. No distortion of lower symmetry was looked for, except any that an order of spins or orbitals brings, so the crystal may be unstable against one.", "The hull is built from a list of measured and predicted phases of these elements, in the same method. Most of those were relaxed by a learned potential and then loosely by DFT, which in a few left the potential's cell as it was.", "In our tests the cohesive energies of 22 transition metals missed by 0.4 eV per atom on average, and a compound carries its elements' errors in proportion.", "The states at the Fermi level are averaged over about 0.1 eV.", "A label such as S1 counts that element's sites, in the structure's order.", "Without a U, r²SCAN can turn an insulating sulfide or selenide with moments into a metal, as r²SCAN did GaV₄S₈ in our tests, though most such metals had no gap in HSE06 either.", "r²SCAN can give a metal moments that are too large, or that the real one lacks, and can choose the wrong order."], "structure": {"cell": {"a": 5.804, "b": 5.886, "c": 5.863, "beta": 90.15}, "sites": [["Co", "2a", 0, 0, 0], ["Mn", "2d", 0.5, 0, 0.5], ["S", "4e", 0.0941, 0.1079, 0.3933], ["S", "4e", 0.385, 0.5968, 0.4045]], "relaxed_in": "r²SCAN", "before_relaxation": {"source": "a calculated one from the Alexandria database", "space_group": "P2_1/c", "cell": {"a": 5.436, "b": 5.441, "c": 5.448, "beta": 90.24}, "sites": [["Co", "2a", 0, 0, 0], ["Mn", "2d", 0.5, 0, 0.5], ["S", "4e", 0.123, 0.1155, 0.3861], ["S", "4e", 0.3877, 0.6199, 0.3782]]}}, "values": {"formation_energy_eV_per_atom": -0.544, "energy_above_hull_meV_per_atom": 77, "cohesive_energy_eV_per_atom": 3.84, "band_gap_eV": 0.0, "states_at_fermi_level_per_eV_per_atom": 0.24, "unenhanced_sommerfeld_coefficient_mJ_per_K2_per_mol_of_atoms": 0.57, "density_g_per_cm3": 4.01, "volume_Å3_per_atom": 16.69, "magnetic_order": "ferrimagnetic", "kind_of_order_is_decided_in_this_method": true, "net_moment_μB_per_formula_unit": 2.15, "dimensions_of_bonding": 3, "is_polar": false, "nearest_neighbours_Å": {"S–S": 2.08, "Co–S": 2.37, "Mn–S": 2.52}, "neighbours": {"Co": "6 S (2 at 2.37 and 4 at 2.45 Å) [CoS₆ octahedron, angles 86 to 94°]", "Mn": "6 S (2 at 2.52 and 4 at 2.53 Å) [MnS₆ octahedron, angles 86 to 94°]", "S1": "1 S at 2.09 Å, 2 Co at 2.45 Å and 1 Mn at 2.52 Å", "S2": "1 S at 2.08 Å, 1 Co at 2.37 Å and 2 Mn at 2.53 Å"}, "lowest_mixture_of_other_formulas": [{"formula": "CoS2", "space_group": "Pa-3", "share_of_atoms": 0.5, "formation_energy_eV_per_atom": -0.46, "structure_is_from": "the Materials Project"}, {"formula": "MnS2", "space_group": "P-3m1", "share_of_atoms": 0.5, "formation_energy_eV_per_atom": -0.782, "structure_is_by_analogy": true}], "energy_above_that_mixture_meV_per_atom": 77}, "notes_on_the_results": {"notes": ["Through its 6 S, Co shares corners with 4 Co (Co–S–Co 116°) and 8 Mn. Through its 6 S, Mn shares corners with 8 Co and 4 Mn (Mn–S–Mn 110°).", "The formation energy is relative to ferromagnetic fcc Co (lower in r²SCAN than its usual form), antiferromagnetic δ-Mn (lower in r²SCAN than its usual form) and orthorhombic S₈.", "Another structure of this formula, one from Alexandria in space group P2_1/c too but with its atoms arranged differently, lies 35 meV per atom above the crystal.", "Its electrons could fill whole bands, but these overlap the next by at least 0.75 eV."]}, "run_times": {"relaxation_and_ground_state": ["The learned potential PET-OMat, first guess at the structure, which DFT may not use (12 atoms): 8 s on 4 vCPUs (AMD EPYC).", "r²SCAN single point (12 atoms, 54 k-points, spin-polarised): 4.6 min on 4 vCPUs (AMD EPYC).", "r²SCAN single point (12 atoms, 250 k-points, spin-polarised, light settings): 2.9 min on 16 vCPUs (AMD EPYC).", "r²SCAN relaxation, 10 runs: from 16 s (12 atoms, 250 k-points, 6 steps) to 68 s (12 atoms, 200 k-points, spin-polarised, 13 steps) on 16 vCPUs (AMD EPYC), summing to 5.7 min.", "r²SCAN single point, 2 runs (12 atoms): 12 s (250 k-points, light settings) and 15 s (48 k-points, spin-polarised) on 4 vCPUs (AMD EPYC).", "r²SCAN single point, 43 runs (spin-polarised): from 9 s (12 atoms, 250 k-points, light settings) to 56 s (24 atoms, 128 k-points, light settings) on 16 vCPUs, summing to 15 min.", "r²SCAN single point with band energies (12 atoms, 432 k-points, bands at 320 k-points, spin-polarised): 33 s on 16 vCPUs (AMD EPYC).", "Together these used 6.8 vCPU-hours."]}}